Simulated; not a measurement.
{"formula": "BiCmCl6", "space_group": "C2", "property": "relaxed structure and formation energy", "method": {"name": "r²SCAN+rVV10", "program": "dft", "known_error": "On compounds of Pa to Cm in our tests, with or without rVV10, it missed over 50 measured formation enthalpies by 0.07 to 0.08 eV per atom and 147 volumes by 2.2% on average."}, "notes": ["DFT took every step of the relaxation. No distortion of lower symmetry was looked for, except any that an order of spins or orbitals brings, so the crystal may be unstable against one.", "The values with spin–orbit coupling rest on a further run, with no atom moved and the spins started along c. All the others leave it out. With Pa to Cm we haven't tested the coupling's effect on the formation energy against measurement, and it can differ much between functionals and between programs.", "The hull is built from a list of measured and predicted phases of these elements, in the same method. Most of those were relaxed by a learned potential and then loosely by DFT, which in a few left the potential's cell as it was.", "In our tests the cohesive energies of Th to Cm missed by up to 1 eV per atom.", "Without spin–orbit coupling, which lowers free atoms of Tl, Pb, Bi and Po, the cohesive energy is too high.", "The density takes Cm's mass number as 247.", "A label such as Cl1 counts that element's sites, in the structure's order.", "Through its 6 Cl, Bi shares edges with 3 Cm. Through its 6 Cl, Cm shares edges with 3 Bi.", "Our list of phases has no other structure of this formula, so none was compared.", "Nearly all the compounds of Cm from which the hull is built are copies of like elements' compounds, so a missing competing phase is likelier than usual.", "Curium has no stable isotope, so this crystal is radioactive.", "Without spin–orbit coupling, the gap in r²SCAN+rVV10 of a compound of Pb, Bi or Po can be far wider than the real one, as it is in PbTe and Bi₂Te₃.", "With spin–orbit coupling a gap in r²SCAN+rVV10 is usually too narrow, so it needn't be nearer the real one than the gap without.", "r²SCAN+rVV10 can choose the wrong magnetic order, or give one to a crystal that really has none."], "caution": "Some of these results are doubtful; see the notes after them.", "values": {"formation_energy_eV_per_atom": -1.866, "energy_above_hull_meV_per_atom": 65, "cohesive_energy_eV_per_atom": 3.69, "band_gap_eV": 3.81, "gap_is_direct": false, "least_direct_gap_eV": 3.98, "density_g_per_cm3": 4.44, "volume_Å3_per_atom": 31.27, "magnetic_order": "ferromagnetic", "kind_of_order_is_decided_in_this_method": false, "net_moment_μB_per_formula_unit": 7.0, "formation_energy_with_spin_orbit_eV_per_atom": -1.799, "band_gap_with_spin_orbit_eV": 3.01, "dimensions_of_bonding": 2, "is_polar": true, "nearest_neighbours_Å": {"Bi–Cl": 2.72, "Cm–Cl": 2.72}, "neighbours": {"Bi": "6 Cl (4 at 2.72 and 2 at 2.73 Å) [BiCl₆ octahedron, angles 83 to 94°]", "Cm": "6 Cl at 2.72 Å [CmCl₆ octahedron, angles 83 to 94°]", "Cl1": "1 Bi at 2.72 Å and 1 Cm at 2.72 Å", "Cl2": "1 Cm at 2.72 Å and 1 Bi at 2.73 Å", "Cl3": "1 Cm at 2.72 Å and 1 Bi at 2.72 Å"}, "lowest_mixture_of_other_formulas": [{"formula": "BiCl3", "space_group": "Cmc2_1", "share_of_atoms": 0.5, "formation_energy_eV_per_atom": -1.23, "structure_is_from": "our own calculations"}, {"formula": "CmCl3", "space_group": "P6_3/m", "share_of_atoms": 0.5, "formation_energy_eV_per_atom": -2.631}], "energy_above_that_mixture_meV_per_atom": 65}, "structure": {"cell": {"a": 7.04, "b": 12.124, "c": 6.307, "beta": 111.66}, "sites": [["Bi", "2a", 0, 0, 0], ["Cm", "2a", 0, 0.3326, 0], ["Cl", "4c", 0.2276, 0.1663, 0.2598], ["Cl", "4c", 0.2409, 0.3409, 0.7485], ["Cl", "4c", 0.2417, 0.9911, 0.749]], "relaxed_in": "r²SCAN+rVV10", "before_relaxation": {"source": "a guess, made by putting other elements into another crystal's structure, with its cell estimated from like compounds, by learned potentials and a fit to DFT's volumes", "space_group": "C2", "cell": {"a": 7.104, "b": 12.271, "c": 6.688, "beta": 110.63}, "sites": [["Bi", "2a", 0, 0, 0], ["Cm", "2a", 0, 0.3325, 0], ["Cl", "4c", 0.2089, 0.1679, 0.2429], ["Cl", "4c", 0.2291, 0.3523, 0.7573], ["Cl", "4c", 0.2358, 0.9786, 0.7579]]}}, "notes_on_the_results": {"notes": ["Another state ties with parallel spins, which are shown by convention.", "The lowest orders that were compared lie within 1 meV per magnetic atom of each other, so in this method the crystal would order only below about 10 K, if at all, unless other pairs of spins couple more strongly.", "The strongest bonds, judged by their lengths, form layers, and the shortest contact between those is Cl–Cl at 3.67 Å.", "The formation energy is relative to rhombohedral Bi, antiferromagnetic distorted double hcp Cm and Cl₂ molecules.", "The relaxed crystal is itself among the listed phases, one built by analogy with a form of GdBiCl₆.", "The magnetic order is undecided, since the lowest states are too close to rank with confidence.", "The gap depends on the order: in r²SCAN+rVV10 and on the same k-points, another state, with opposed spins and no net moment, has a gap that is 0.07 eV wider.", "The band gap runs from the top of the valence bands at a point near k = (0.25, 0.46, 0.12) in the majority spin to the bottom of the conduction bands at the zone-boundary point k = (0.5, 0.5, −0.5) in the other. The least direct gap within one spin lies at a point near k = (0.18, 0.04, 0.32). Here k is in the reciprocal axes of the conventional cell."]}, "run_times": {"relaxation_and_ground_state": ["r²SCAN+rVV10 single point, 7 runs (spin-polarised): from 18 s (8 atoms, 24 k-points, light settings) to 54 s (8 atoms, 36 k-points) on 4 vCPUs, summing to 3.4 min.", "r²SCAN+rVV10 single point, 2 runs (16 atoms, spin-polarised, light settings): 9 s (24 k-points) and 16 s (18 k-points) on 16 vCPUs.", "r²SCAN+rVV10 relaxation, 5 runs (spin-polarised): from 35 s (8 atoms, 162 k-points, 2 steps) to 1.8 min (8 atoms, 192 k-points, 2 steps) on 16 vCPUs, summing to 5.9 min.", "r²SCAN+rVV10 single point with band energies, 3 runs (8 atoms, 192 k-points, spin-polarised): from 31 s (bands at 17 k-points) to 77 s (bands at 100 k-points) on 16 vCPUs, summing to 3.1 min.", "r²SCAN+rVV10 single point with band energies (8 atoms, 24 k-points, bands at 18 k-points, spin-polarised): 50 s on 4 vCPUs (AMD EPYC).", "r²SCAN+rVV10+SOC single point with band energies, 2 runs (8 atoms, 24 k-points): 72 s (bands at 18 k-points) and 7.1 min (with a search for the band edges over many further k-points) on 16 vCPUs (Intel Xeon).", "Together these used 5.0 vCPU-hours."]}}